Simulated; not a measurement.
{"formula": "RbKYb2P2", "space_group": "P4mm", "property": "band gap", "method": {"name": "HSE06, without phonons or spin–orbit coupling, but for the values that name the coupling", "program": "dft", "known_error": "In our tests on two compounds of divalent ytterbium, HSE06's gap without spin–orbit coupling was 0.3 and 0.85 eV narrower than the measured one."}, "notes": ["The change that spin–orbit coupling makes to the gap is from HSE06 made self-consistent with it.", "HSE06 puts ytterbium's filled 4f levels too high, so a gap that starts from them is too narrow, and far too narrow with the coupling.", "The remaining notes are on the crystal's structure and ground state.", "r²SCAN binds trivalent Yb too weakly, by about 0.6 eV for each Yb atom beyond its usual error, and divalent YbCl₂ by 0.4, in our tests against measurement.", "r²SCAN puts ytterbium's filled 4f states too high, so the real gap may be much wider than r²SCAN's."], "structure": {"cell": {"a": 4.92, "c": 7.656}, "sites": [["Rb", "1a", 0, 0, 0], ["K", "1b", 0.5, 0.5, 0.242], ["Yb", "2c", 0.5, 0, 0.6204], ["P", "1a", 0, 0, 0.4397], ["P", "1b", 0.5, 0.5, 0.8053]], "relaxed_in": "r²SCAN+rVV10", "starting_structure": "a calculated one from the Open Quantum Materials Database"}, "values": {"band_gap_eV": 1.49, "gap_type": "indirect", "valence_top_at": "M", "conduction_bottom_at": "Γ", "least_direct_gap_eV": 1.59, "least_direct_gap_at": "Γ", "band_gap_with_spin_orbit_eV": 1.05, "least_direct_gap_with_spin_orbit_eV": 1.09}, "ground_state": {"method": "r²SCAN+rVV10", "program": "dft", "energy_above_hull_meV_per_atom": 69, "band_gap_eV": 0.13, "band_gap_with_spin_orbit_eV": 0.0, "magnetic_order": "none"}, "notes_on_the_results": {"notes": ["The remaining notes are on the crystal's structure and ground state.", "Spin–orbit coupling takes the ground state's density of states at the Fermi level from 0.00 to 3.88 per eV per atom."]}, "run_times": {"this_property": ["HSE06 single point with band energies (6 atoms, 108 k-points, bands at 5 k-points): 95 s on 16 vCPUs (Intel Xeon).", "HSE06+SOC single point with band energies (6 atoms, 108 k-points, bands at 1 k-point): 3.6 min on 16 vCPUs (AMD EPYC).", "Together these used 83 vCPU-minutes."]}}